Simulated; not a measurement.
{"formula": "Ti3VC3", "space_group": "Cmcm", "property": "magnetic ground state among collinear orders", "method": {"name": "r²SCAN", "program": "dft", "known_error": "On metals of V to Ni other than oxides and halides in our tests, it told rightly whether a magnet has a net moment or is an antiferromagnet in 82 of 96, made strong magnets' net moments 14% too large on average, and gave moments to 13 of 22 that have no magnetic order. Its competing phases and elements may have used one too. Put on one zero, their energies agreed within 0.13 meV per atom in nine of ten, but about one magnetic run in fifty ended in another state."}, "notes": ["The moments are spins alone, and a site's is that within a sphere whose radius is about 0.4 of its atom's shortest bond.", "r²SCAN can give a metal moments that are too large, or that the real one lacks, and can choose the wrong order."], "caution": "Some of these results are doubtful; see the notes after them.", "values": {"magnetic_order": "antiferromagnetic", "kind_of_order_is_decided_in_this_method": true, "net_moment_μB_per_formula_unit": 0.0, "site_moments_μB": {"V": [0.48, -0.48]}, "list_of_orders": [{"order": "the ground state's order (spins opposed in all of the V–V pairs at 3.35 Å and all at 5.01 Å)", "energy_meV_per_magnetic_atom": -11.4}, {"order": "spins opposed in all of the V–V pairs at 3.35 Å and none at 5.01 Å", "energy_meV_per_magnetic_atom": -9.2}, {"order": "spins opposed in all of the V–V pairs at 3.35 Å and half at 5.01 Å", "energy_meV_per_magnetic_atom": -6.5}, {"order": "spins opposed in none of the V–V pairs at 3.35 Å and half at 5.01 Å", "energy_meV_per_magnetic_atom": -5.3}, {"order": "parallel spins (0.3 μB on V)", "energy_meV_per_magnetic_atom": 0}]}, "structure": {"cell": {"a": 8.284, "b": 8.668, "c": 4.35}, "sites": [["Ti", "4c", 0, 0.1135, 0.25], ["Ti", "8g", 0.2472, 0.3763, 0.25], ["V", "4c", 0, 0.6468, 0.25], ["C", "4c", 0, 0.8731, 0.25], ["C", "8g", 0.2391, 0.6243, 0.25]], "relaxed_in": "r²SCAN", "starting_structure": "a calculated one from the Alexandria database"}, "ground_state": {"method": "r²SCAN", "program": "dft", "energy_above_hull_meV_per_atom": 78}, "notes_on_the_results": {"notes": ["By their coarse meshes of k-points, the list's energies can be several meV off.", "Spins are opposed in all of the V–V pairs at 3.35 Å and in none at 4.35 Å. The spins form alternating (001) layers, 2.2 Å apart.", "This is the lowest state found from ten collinear starts. The list's distances and energies, per V, are from rougher runs with fewer k-points, on the structure relaxed from parallel spins. With the two compared states relaxed and with the full k-points, this state lies 10.3 meV per V below parallel spins. The list leaves out further states, from −0.8 up."]}}